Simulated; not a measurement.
{"formula": "EuCd2P2", "space_group": "P-3m1", "property": "Bader charges", "method": {"name": "r²SCAN, with Bader's analysis of the density", "program": "our DFT code", "known_error": "In our tests on over 100 crystals, our DFT code's and VASP's mean charges of an element differed by 0.01 e in the median, and by about 0.3 e at most, in perchlorates, where our DFT code's match a calculation with all the electrons."}, "notes": ["A Bader charge is not an oxidation state: in a salt it's usually smaller, and in an alloy it also counts how the atoms share the space.", "Our own script averages the atoms' charges, and gives any maximum of the density on a bond between two like atoms of a non-metal or metalloid to those atoms.", "Electrons between the atoms, as in an electride, count as an atom's unless the density has a maximum there.", "The remaining notes are on the crystal's structure and ground state.", "r²SCAN can make the volume of a compound of divalent Eu 5% too small.", "r²SCAN can choose the wrong magnetic order in a metal."], "caution": "The crystal's structure or ground state is in some doubt; see the notes after the results.", "structure": {"cell": {"a": 4.335, "c": 7.112}, "sites": [["Eu", "1a", 0, 0, 0], ["Cd", "2d", "1/3", "2/3", 0.3618], ["P", "2d", "1/3", "2/3", 0.7532]], "relaxed_in": "r²SCAN", "starting_structure": "a calculated one from the Materials Project"}, "values": {"mean_charges_e": {"Eu": 1.41, "Cd": 0.55, "P": -1.25}, "mean_basin_volumes_Å3": {"Eu": 20.2, "Cd": 20.4, "P": 27.4}}, "ground_state": {"method": "r²SCAN", "program": "our DFT code", "energy_above_hull_meV_per_atom": 0, "magnetic_order": "ferromagnetic", "kind_of_order_is_decided_in_this_method": false}, "notes_on_the_results": {"notes": ["The remaining notes are on the crystal's structure and ground state.", "The magnetic order is undecided, since the lowest states are too close to rank with confidence.", "r²SCAN puts europium's filled 4f states too high, which often closes a gap, and then makes its magnetic order unreliable. In that functional the crystal's electrons nearly fill whole bands, so the real one may well be a semiconductor."]}, "run_times": {"this_property": ["Our DFT code, r²SCAN single point with Bader charges (5 atoms, 1,176 k-points, spin-polarised): 61 s on 4 vCPUs (AMD EPYC)."]}}